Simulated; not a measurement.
{"formula": "Cs2TlYF6", "space_group": "Fm-3m", "property": "spin–orbit splittings at the band edges", "method": {"name": "r²SCAN with spin–orbit coupling", "program": "dft", "known_error": "In our tests on 11 semiconductors with no atom heavier than tellurium, r²SCAN's split-off energies were typically 5% under the measured ones (in Carrier and Wei, arXiv:cond-mat/0403409), while its gaps are usually too narrow, and its spin splittings have had only one test against measurement (Sakano et al., arXiv:1205.3005)."}, "notes": ["The bands, and so the gap, were made self-consistent with spin–orbit coupling, with no atom moved.", "The crystal has an inversion, which with time reversal keeps every level twofold, so no band's spins are split.", "Coordinates of k are in the reciprocal axes of the conventional cell.", "The remaining notes are on the crystal's structure and ground state.", "The gap of a halide in r²SCAN is typically 25 to 35% too narrow, by our tests.", "With spin–orbit coupling a gap in r²SCAN is usually too narrow, so it needn't be nearer the real one than the gap without."], "values": {"r²SCAN_gap_without_the_coupling_eV": 5.31, "r²SCAN_gap_with_the_coupling_eV": 5.04, "valence_top_at": "L", "conduction_bottom_at": "near k = (0.46, 0, 0)", "valence_spin_splitting_meV": 0, "valence_spin_splitting_coefficient_α_eV_Å": 0, "conduction_spin_splitting_meV": 0, "conduction_spin_splitting_coefficient_α_eV_Å": 0}, "structure": {"cell": {"a": 9.645}, "sites": [["Cs", "8c", 0.25, 0.25, 0.25], ["Tl", "4a", 0, 0, 0], ["Y", "4b", 0.5, 0.5, 0.5], ["F", "24e", 0.2756, 0, 0]], "relaxed_in": "r²SCAN", "starting_structure": "a calculated one from the Materials Project"}, "ground_state": {"method": "r²SCAN", "program": "dft", "energy_above_hull_meV_per_atom": 18, "magnetic_order": "none"}, "notes_on_the_results": {"notes": ["Without the coupling, neither edge is a threefold level that lies clear of the other bands, so no split-off energy is given."]}, "run_times": {"this_property": ["r²SCAN+SOC single point with band energies (10 atoms, 4×4×4 k-mesh, with a search for the band edges over many further k-points): 10 s on 16 vCPUs (Intel Xeon)."]}}